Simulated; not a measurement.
{"formula": "TeSe2", "space_group": "P2_1", "property": "electronic permittivity and Born charges", "method": {"name": "HSE06 perturbation theory, with the ions held, on the structure from r²SCAN+rVV10", "program": "dft", "known_error": "In our tests of HSE06 on 19 crystals without moments, the electronic permittivity was typically 2% from the measured one, and at worst 35% too low."}, "notes": ["The indices and the reflectance, at normal incidence, hold well below the gap and above the vibrations, and the polarisability is by Clausius and Mossotti's relation. A single permittivity is a mean over directions, and the single index and the reflectance follow from the mean electronic permittivity. The principal indices are listed lowest first, and the birefringence is their spread.", "Tensors have x along a and y in the plane of a and b, and a Born tensor is that of the atom at its site's listed position, with a row for each direction of the field. An element's sites are numbered in the structure's order.", "The structure's stability wasn't tested in HSE06.", "The values leave out spin–orbit coupling.", "The remaining notes are on the crystal's structure and ground state.", "Without spin–orbit coupling, a narrow gap in r²SCAN+rVV10 of a compound of Sb, Te, Hg or Tl can be too wide as well as too narrow."], "caution": "Some of these results are doubtful; see the notes after them.", "values": {"electronic_permittivity": 10.1, "refractive_index": 3.17, "principal_refractive_indices": [2.614, 3.244, 3.58], "birefringence": 0.965, "reflectance_below_the_gap": 0.271, "electronic_polarisability_Å3_per_formula_unit": 16.8, "electronic_permittivity_tensor": [[12.8, 0, 0.01], [0, 10.5, 0], [0.01, 0, 6.83]], "born_charges_e": [{"site": "Te", "mean": 1.67, "tensor": [[1.75, 0.22, 1.67], [0.29, 3.55, 0.03], [0.74, -0.04, -0.29]]}, {"site": "Se1", "mean": -0.46, "tensor": [[-0.14, 0.63, -1.58], [0.35, -1.76, 0.49], [-0.84, 0.31, 0.51]]}, {"site": "Se2", "mean": -1.21, "tensor": [[-1.6, 0.02, -0.09], [-0.07, -1.79, -0.14], [0.1, 0.07, -0.23]]}]}, "structure": {"cell": {"a": 5.245, "b": 4.15, "c": 8.799, "beta": 102.66}, "sites": [["Te", "2a", 0.0989, 0, 0.2296], ["Se", "2a", 0.2839, 0.8975, 0.8781], ["Se", "2a", 0.489, 0.391, 0.331]], "relaxed_in": "r²SCAN+rVV10", "starting_structure": "a calculated one from the Alexandria database"}, "ground_state": {"method": "r²SCAN+rVV10", "program": "dft", "energy_above_hull_meV_per_atom": 28, "magnetic_order": "none"}, "notes_on_the_results": {"notes": ["Where the gap without exact exchange is narrow or closed, as it is here, HSE06's electronic permittivity can be far off.", "The remaining notes are on the crystal's structure and ground state.", "The crystal lies 28 meV per atom above another structure of this formula, one from the Materials Project in space group C2."]}, "run_times": {"this_property": ["HSE06 single point (6 atoms, 48 k-points): 25 s on 16 vCPUs (AMD EPYC).", "HSE06 DFPT permittivity and Born charges with their ground state (6 atoms, 48 k-points, further k-points of its own for the field's response): 3.9 min on 16 vCPUs (AMD EPYC).", "Together these used 70 vCPU-minutes."]}}